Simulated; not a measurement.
{"material": "amorphous B₃₉H₃₅N₂₆ at 1.960 g/cm³", "nominal_atomic_percent": {"B": 39.0, "H": 35.0, "N": 26.0}, "how_its_cells_were_made": "Learned potentials (NEPs) cooled 6 melts of about 133 atoms (starting temperature 3400 to 3900 K) at 7.4 to 31 K/ps, at the stated density. Of several coolings of each, the amorphous one of lowest energy was annealed by the learned potential PET-MAD. The amorphous ones were 6 from NEP89. VASP, in r²SCAN+rVV10 without spin, then relaxed each glass's atoms at 0 K. Springs hindered gas molecules from forming while it was hot. The density is an input. So fast a quench leaves far more dangling bonds than a real film has, and the composition may really crystallise or unmix.", "cell": "Number 4 of 6. One cell's values scatter about the glass's.", "atoms_in_the_cell": {"B": 52, "H": 47, "N": 35}, "structure": {"method": "A learned potential's quench, last relaxed in r²SCAN+rVV10 by our DFT code.", "cubic_cell_side_angstrom": 9.767, "positions_angstrom": {"B": [[6.83, 7.8, 3.29], [7.8, 7.24, 8.17], [0.77, 6.95, 4.39], [1.52, 7.45, 7.98], [0.29, 1.5, 8.19], [4.74, 6.52, 3.35], [8.59, 8.21, 5.62], [2.57, 1.45, 9.2], [0.79, 9.22, 3.28], [4.45, 1.8, 7.69], [9.1, 8.89, 2.41], [7.26, 5.39, 7.71], [2.02, 5.81, 8.42], [2.85, 7.84, 3.55], [7.96, 2.95, 3.25], [0.82, 1.01, 1.26], [4.48, 4.06, 4.1], [2.8, 8.21, 7.03], [6.55, 4.84, 9.19], [7.56, 0.41, 3.93], [3.65, 5.58, 7.77], [0.61, 4.29, 4.88], [4.23, 2.08, 5.28], [6.29, 1.06, 6.18], [9.17, 5.94, 6.13], [4.2, 8.36, 8.08], [6.64, 6.03, 0.63], [0.27, 0.67, 5.77], [6.31, 6.47, 8.78], [2.1, 7.11, 9.62], [6.87, 5.17, 3.54], [4.71, 6.77, 8.52], [2.47, 6.5, 6.85], [3.43, 5.96, 9.48], [7.36, 7.45, 0.05], [4.96, 1.23, 0.46], [5.0, 1.64, 2.84], [4.19, 8.89, 3.65], [2.53, 5.34, 3.6], [3.12, 0.54, 1.87], [3.78, 7.68, 9.69], [4.12, 7.06, 6.9], [2.28, 1.77, 6.73], [9.74, 1.81, 4.28], [8.55, 0.65, 0.07], [9.02, 3.79, 1.02], [6.7, 1.44, 8.59], [2.13, 3.18, 4.54], [7.01, 2.28, 1.17], [8.33, 0.16, 7.31], [2.62, 8.57, 8.74], [7.87, 3.98, 5.58]], "H": [[4.27, 9.15, 4.84], [8.74, 1.05, 2.07], [0.93, 1.95, 1.97], [0.04, 9.18, 8.61], [1.06, 2.68, 9.74], [2.04, 6.06, 5.86], [6.52, 5.77, 5.86], [0.76, 3.79, 2.43], [5.98, 2.64, 4.33], [9.3, 2.43, 8.07], [3.67, 5.16, 0.57], [5.73, 9.61, 4.74], [5.86, 4.44, 6.43], [1.86, 0.84, 4.43], [1.75, 8.83, 1.35], [4.85, 7.03, 5.96], [7.1, 4.8, 0.63], [9.22, 7.86, 1.77], [4.6, 4.37, 5.27], [6.98, 8.49, 0.49], [9.34, 5.73, 8.16], [7.7, 2.89, 6.07], [9.34, 1.8, 5.53], [0.55, 5.44, 3.06], [2.54, 8.99, 6.18], [8.9, 3.93, 9.6], [1.15, 4.71, 0.99], [3.34, 2.45, 1.03], [1.24, 4.89, 8.51], [8.44, 6.47, 3.54], [7.43, 7.91, 5.7], [7.76, 6.62, 1.02], [7.45, 4.21, 8.54], [0.4, 7.76, 7.77], [5.2, 0.07, 0.37], [7.58, 8.23, 7.59], [5.77, 6.19, 1.38], [8.52, 7.56, 9.29], [4.03, 4.49, 7.43], [4.99, 9.24, 7.97], [5.51, 4.29, 9.25], [5.24, 4.81, 2.31], [4.25, 8.09, 0.94], [5.37, 2.93, 9.05], [1.37, 7.13, 0.8], [1.69, 4.19, 5.6], [2.24, 9.67, 9.08]], "N": [[5.39, 7.79, 3.35], [2.85, 2.22, 5.44], [7.74, 8.95, 3.18], [9.46, 7.09, 5.33], [3.44, 1.49, 0.68], [1.04, 1.2, 6.92], [1.77, 9.72, 1.86], [0.73, 3.05, 4.06], [0.88, 0.57, 4.35], [7.95, 3.19, 1.77], [8.99, 9.46, 6.13], [6.52, 0.49, 4.9], [7.52, 3.99, 4.09], [0.45, 4.27, 1.56], [5.37, 5.1, 3.28], [3.04, 4.04, 3.7], [3.09, 1.87, 7.94], [1.14, 1.68, 9.52], [7.49, 1.57, 9.74], [1.07, 5.54, 3.95], [5.04, 1.71, 6.4], [8.39, 1.61, 3.62], [9.16, 0.42, 1.34], [9.25, 4.6, 5.78], [5.0, 2.55, 4.05], [5.69, 1.96, 1.6], [5.35, 1.92, 8.84], [6.76, 4.92, 6.38], [3.34, 6.49, 3.42], [7.45, 6.43, 3.36], [9.14, 0.19, 8.57], [7.1, 0.85, 7.37], [8.58, 6.09, 7.56], [1.46, 7.99, 3.76], [4.12, 0.47, 2.83]]}}, "density": {"method": "It's an input.", "g_per_cm3": 1.96}, "pressure": {"method": "The static pressure at that density, in r²SCAN+rVV10 by our DFT code.", "known_error": "It was within 1.5 GPa of VASP's in 19 films. It depends on the quench, and isn't a prediction of a deposited film's stress.", "gpa": 6.9}, "thermal_conductivity": {"method": "Calculated by the harmonic theory of Allen and Feldman, in r²SCAN+rVV10 without spin, by our plane-wave PAW DFT code. That relaxed the cell's atoms again at its volume, to 0.003 eV/Å, and found its force constants by perturbation theory, at 500 eV and the k-point (¼, ¼, ¼). They were interpolated to 4×4×4 wavevectors, with the long-ranged forces of the Born charges. A mode's diffusivity sums its couplings to the others by the heat flux, and we gave that sum's delta function a Gaussian's standard deviation of 2.3 meV, which is four spacings of the lower half of the modes. The modes have Bose–Einstein statistics, and the structure is frozen at every temperature. Anharmonicity, the long free paths of sound waves, any electrons' heat and a film's interfaces are left out.", "known_error": "It failed its check, and can read far too low. For 17 films of silicon nitride, silicon and carbon at room temperature, it gave a median 0.7 of the measured value, and 0.4 to 1.0 for eight in ten. It told them apart no better than one constant does. Hydrogenated silicon came out at a third of the measured value, and a bulk diamond-like carbon at under a tenth. Three carbon films read 0.8 to 1.5 at room temperature, and 0.4 to 0.9 at 100 K.", "cautions": ["Some of these results are doubtful; see the notes after them."], "at_300_k_w_per_m_k": 1.05, "along_x_y_and_z_at_300_k_w_per_m_k": [1.2, 0.916, 1.03], "by_temperature_w_per_m_k": {"100 K": 0.346, "150 K": 0.557, "200 K": 0.746, "250 K": 0.91, "300 K": 1.05, "400 K": 1.26, "500 K": 1.4, "600 K": 1.5}, "notes_on_the_results": {"cautions": ["In this cell, halving or doubling the Gaussian changes the value at 100 K by 11%."]}}, "dielectric_response": {"method": "Perturbation theory in r²SCAN+rVV10 by our DFT code, on a shifted 2×2×2 mesh, with the ions' part from the harmonic modes at Γ. One soft mode can dominate that part in a cell.", "known_error": "These weren't checked against measurements, and defect levels in a quenched cell's gap can inflate them. In 16 cells the electronic constant was a median 7% above that of a method in VASP, and the static one 11%.", "electronic_dielectric_constant": 3.97, "static_dielectric_constant": 6.02, "mean_born_charges_e": {"B": 1.31, "H": -0.02, "N": -1.92}}, "run_times": ["r²SCAN+rVV10 relaxation, perturbation theory with a field and Allen–Feldman sums in our DFT code (134 atoms): 653 s on 16 vCPUs (AMD EPYC)."]}